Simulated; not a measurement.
{"formula": "Mn3Pt4Zn", "space_group": "Pmmm", "property": "magnetic ground state among collinear orders", "method": {"name": "r²SCAN", "program": "dft", "known_error": "On metals of V to Ni other than oxides and halides in our tests, it told rightly whether a magnet has a net moment or is an antiferromagnet in 82 of 96, made strong magnets' net moments 14% too large on average, and gave moments to 13 of 22 that have no magnetic order. Its competing phases and elements may have used any of our builds. Put on one zero, their energies agreed within 0.13 meV per atom in nine of ten, but about one magnetic run in fifty ended in another state."}, "notes": ["The moments are spins alone, and a site's is that within a sphere whose radius is about 0.4 of its atom's shortest bond.", "A label such as Mn1 counts that element's sites, in the structure's order.", "The values with spin–orbit coupling rest on a further run, with no atom moved and the spins started along c. All the others leave it out.", "Moments that are too large can reverse the polarisation's sign, as they do in iron.", "In our tests r²SCAN made most magnetic metals' net moments too large, a few by over half. A weak moment can be several times too large, and even a large one may not be real.", "r²SCAN's large moments on Mn made several metals' volumes over 5% too large in our tests."], "caution": "Some of these results are doubtful; see the notes after them.", "structure": {"cell": {"a": 3.614, "b": 4.029, "c": 8.029}, "sites": [["Mn", "1a", 0, 0, 0], ["Mn", "2r", 0, 0.5, 0.2493], ["Pt", "1f", 0.5, 0.5, 0], ["Pt", "1h", 0.5, 0.5, 0.5], ["Pt", "2s", 0.5, 0, 0.2495], ["Zn", "1c", 0, 0, 0.5]], "relaxed_in": "r²SCAN", "starting_structure": "a calculated one from the Alexandria database"}, "values": {"magnetic_order": "ferrimagnetic", "kind_of_order_is_decided_in_this_method": true, "net_moment_μB_per_formula_unit": 4.77, "magnetisation_T": 0.48, "site_moments_μB": {"Mn1": -3.99, "Mn2": 4.08, "Pt1": 0.07, "Pt2": 0.2, "Pt3": 0.13}, "spin_polarisation_at_fermi_level_percent": -19, "with_spin_orbit": {"sizes_of_spin_moments_μB": {"Mn": 4.04, "Pt": {"from": 0.07, "to": 0.21}}, "net_spin_moment_μB_per_formula_unit": 4.79}, "without_it_on_the_same_k_points": {"sizes_of_spin_moments_μB": {"Mn": 4.05, "Pt": {"from": 0.07, "to": 0.21}}, "net_spin_moment_μB_per_formula_unit": 4.84}, "list_of_orders": [{"order": "the ground state's order (spins opposed in all of the Mn1–Mn2 pairs at 2.92 Å, none of the Mn1–Mn1 pairs at 3.50 Å, none of the Mn2–Mn2 pairs at 4.06 Å and none at 4.14 Å)", "energy_meV_per_magnetic_atom": -112}, {"order": "spins opposed in all of the Mn1–Mn2 pairs at 2.92 Å, none of the Mn1–Mn1 pairs at 3.50 Å, all of the Mn2–Mn2 pairs at 4.06 Å and none at 4.14 Å", "energy_meV_per_magnetic_atom": -97}, {"order": "spins opposed in half of the Mn1–Mn2 pairs at 2.92 Å, none of the Mn1–Mn1 pairs at 3.50 Å, all of the Mn2–Mn2 pairs at 4.06 Å and all at 4.14 Å", "energy_meV_per_magnetic_atom": -84}, {"order": "parallel spins", "energy_meV_per_magnetic_atom": 0}]}, "ground_state": {"method": "r²SCAN", "program": "dft", "energy_above_hull_meV_per_atom": 12}, "notes_on_the_results": {"notes": ["By their coarse meshes of k-points, the list's energies can be several meV off.", "The polarisation is averaged over about 0.1 eV, and is negative since it favours the minority spin.", "Spins are opposed in all of the Mn1–Mn2 pairs at 2.84 Å and in none of the Mn1–Mn1 pairs at 3.61 Å.", "This is the lowest state found from 18 collinear starts. The list's distances and energies, per Mn, are from rougher runs with fewer k-points, on the structure relaxed from parallel spins. With the two compared states relaxed and with the full k-points, this state lies 137 meV per Mn below parallel spins. The list leaves out further states, from −72 up."]}}